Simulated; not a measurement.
{"formula": "GdPuO4", "space_group": "I4_1/amd", "property": "refractive index and optical absorption", "method": {"name": "r²SCAN by independent particles, moved to HSE06's gap, without excitons, local fields, phonons or spin–orbit coupling", "program": "dft", "known_error": "We have no test on magnets, and in our tests on 54 other crystals with direct gaps over 1.2 eV, it missed the refractive index measured below the gap by 3% on average."}, "notes": ["Spin–orbit coupling, which is left out, splits a partly filled f shell, and may change the gap and this spectrum markedly.", "The onsets share the error of HSE06's gap. We have no test on such magnets, and in our tests on four magnetic dioxides of actinides HSE06 missed the measured gap by 0.3 eV on average.", "The remaining notes are on the crystal's structure and ground state.", "A partly filled 5f shell has several states in r²SCAN, and a calculation can end in one that is up to 0.1 eV per atom above the lowest, with another gap and another ranking of the magnetic orders.", "r²SCAN puts the filled 5f levels of plutonium too high and the empty ones too low, so the real gap may be much wider than r²SCAN's, as it was by 1.5 to 2 eV in our tests of three dioxides.", "r²SCAN can choose the wrong magnetic order, or give one to a crystal that really has none."], "caution": "Some of these results are doubtful; see the notes after them.", "values": {"refractive_index_at_long_wavelengths": 2.53, "electronic_permittivity": 6.39, "refractive_index_at_589_nm": 3.08, "refractive_index_at_589_nm_by_polarisation": {"across c": 2.88, "along c": 3.45}, "birefringence_at_long_wavelengths": 0.106, "birefringence_at_589_nm": 0.572, "abbe_number": null, "onset_of_direct_absorption_at_1_per_μm_eV": 2.02, "onset_above_band_gap_eV": 0.47, "onset_of_direct_absorption_at_10_per_μm_eV": 2.37, "direct_absorption_at_589_nm_per_μm": 3.3, "efficiency_of_an_ideal_solar_cell_0.5_μm_thick_by_direct_absorption_percent": 20.2}, "structure": {"origin_choice": 2, "cell": {"a": 5.373, "c": 10.633}, "sites": [["Gd", "4a", 0, 0.75, 0.125], ["Pu", "4b", 0, 0.25, 0.375], ["O", "16f", 0.2665, 0, 0]], "relaxed_in": "r²SCAN", "starting_structure": "a guess, made by putting other elements into another crystal's structure, and relaxing or resizing it with learned potentials"}, "ground_state": {"method": "r²SCAN", "program": "dft", "energy_above_hull_meV_per_atom": 0, "magnetic_order": "ferromagnetic"}, "notes_on_the_results": {"notes": ["Every transition is moved up by 1.11 eV, which makes the least direct gap 1.55 eV, as in HSE06. That is also its band gap.", "The transition across r²SCAN's least direct gap, at Γ, is forbidden or nearly so: its Kane energy 2|p|²/m is under 0.01 eV. The first transition at that point whose mean Kane energy is 1 eV or more lies 3.02 eV higher.", "Direct absorption that is under 1 per μm, but can still matter in a thick piece, begins at the least direct gap of 1.55 eV.", "Some polarisation reaches 1 per μm at 1.94 eV, and at 2.05 eV all of them do, a spread of 0.11 eV. By axis, it is first reached at 1.94 eV across c and 2.05 eV along c.", "Up to 9 eV, the mean ε₂, smoothed by 0.1 eV, has peaks of 4.6 at 3.1 eV, 4.7 at 4.6 eV, 4.7 at 5.5 eV and 4.0 at 7.9 eV.", "Light of 589 nm lies above the direct gap, so the index there is the real part of a complex one, which we haven't tested and which can change fast with the wavelength. The mean index rises by 0.1693 from 656 to 486 nm, for an Abbe number of 12.3, which doesn't count, since the crystal absorbs at or near those wavelengths.", "Sunlight (AM1.5G) offers 27.3 mA/cm² above the band gap of 1.55 eV, of which a film 500 nm thick on a mirror, with no reflection at its front, absorbs 17.7. With only the radiative loss of a perfect absorber with that gap, a film's efficiency would be 20.2%. That is as uncertain as the absorption near the edge.", "The shift exceeds the gap that it corrects, so the strength of the absorption near the edge is uncertain. Where that absorption is strong, the index is uncertain too, even at long wavelengths. In a magnet one shift for all transitions is crude, and those within an ion's own shell, which colour many such crystals, are missing. With Pu, spin–orbit coupling could lower the edge by anything from almost nothing to about 1.2 eV, and no value from this spectrum is corrected for that. If p, d or f levels of Pu form a band edge, spin–orbit coupling mixes them, which can brighten a weak or forbidden transition, though not one that parity forbids, and can shrink the spread between polarisations. r²SCAN misplaces the f levels of Gd and Pu, so the transitions from or to them are unreliable.", "The remaining notes are on the crystal's structure and ground state.", "The ground state's moments on plutonium are the spins alone, without the orbital moments that spin–orbit coupling brings. The real moments on plutonium, and their order, may be quite different, or they may vanish.", "The gap depends on the magnetic order: on the k-points of the final runs in r²SCAN, an order with opposed spins at +7.5 meV per Gd or Pu atom has a gap about 0.4 eV wider than the given order's."]}, "run_times": {"this_property": ["HSE06 single point with band energies, 2 runs (12 atoms, 75 k-points, bands at 4 k-points, spin-polarised): 3.1 to 4.2 min each on 16 vCPUs (Intel Xeon).", "PBEsol+U single point, 2 runs (12 atoms, 16 k-points, spin-polarised): 7 to 62 s each on 4 vCPUs (Intel Xeon).", "PBEsol+U search for the lowest filling of the orbitals (12 atoms, 16 k-points, spin-polarised, light settings): 48 s on 4 vCPUs (Intel Xeon).", "r²SCAN single point with independent-particle optics, 2 runs (12 atoms, 8×8×8 k-mesh, spin-polarised): 39 s (1 k-point for the optics, 63 empty bands) and 4.3 min (83 empty bands, k·p interpolation between the k-points) on 16 vCPUs.", "Together these used 3.4 vCPU-hours."]}}